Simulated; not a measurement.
{"material": "amorphous SiO₂/largely crystalline HfO₂ with an oxide layer of 75% Nd and 25% Sr", "family": "dipole layers between amorphous silica and largely crystalline hafnia", "design": {"dopant": "Nd", "codopant": "Sr", "share": 25}, "added_cations_1e14_per_cm2": {"Nd": 5.44, "Sr": 1.81}, "method": "Learned potentials made this structure. NEP89 quenched the two films, and PET-MAD relaxed them, and then, with every mass set to 25 u, melted the middle of the stack at 5000 K, held it at 3200 K for 4.5 ps, cooled it to 1400 K in 9 ps and then to 100 K, and relaxed it. r²SCAN in our DFT code at 500 eV (PAW, Γ point, dipole correction) then relaxed it for up to 12 steps, towards 0.12 eV/Å. Atoms tagged 0 stayed where the potentials put them, and those tagged 2 moved as one body. The undoped stacks' and crystalline oxides' values were calculated beforehand in our DFT code, with the same PAW files. A threshold shift is the vacuum step of a blank, which is the same stack with a layer of HfO₂, less this stack's. The learned potential is poor for open 4f shells, so it melted La in place of Nd, and only the DFT relaxation tells the two apart. There Nd is trivalent, with its 4f electrons held in the core, so their levels are left out of the gap.", "check_against_measurements": "This method missed its check: for six elements, differences between mean shifts were 0.32 V off, where 0.25 was allowed and predicting no change gives 0.44. That supports a large change's direction, and not its size. The other quantities are unchecked. No measured shift was compared for Nd. Measured with Sr alone, in other stacks: the most negative of five caps of unknown dose (Kirsch et al., Applied Physics Letters, 2008), whose shifts were 0.25 to 0.6 V in size (Sivasubramani et al., VLSI Symposium 2007).", "limits": "There is no silicon channel, gate metal or fixed charge, and the layer was put at the interface by hand. The potentials have no explicit long-range electrostatics. PET-MAD's energies favour large dipoles more than r²SCAN's do, so it probably exaggerates differences between layers. The slab's free faces can set its gap. The melt's height is fixed by an assumed volume for each oxide, which the added thickness mostly repeats.", "note": "This is one small glass. Its step scatters from glass to glass by 0.6 to 1.2 V, depending on the layer, so only the mean of many is a prediction. A state's shares are as our DFT code divides it among the atoms, and another division would give other shares.", "caution": "Some of these results are doubtful; see the notes after them.", "zero_of_the_shifts": "The blank only adds HfO₂ to HfO₂, which should shift nothing, yet its vacuum step lies 0.26 ± 0.05 V from that of the stack with no layer, for an unknown cause. So the zero of these shifts is unsure by about that much, and those from the blank were mostly more negative than the measured ones.", "threshold_shift_of_all_cells_V": {"mean": -0.916, "standard_error": 0.079, "cells": 127, "mean_from_the_stack_with_no_layer": -0.652}, "r2SCAN": {"vacuum_step_hafnia_less_silica_eV": -0.979, "slab_gap_eV": 4.115, "highest_filled_state_shares": {"O": 0.95, "Si": 0.01, "Hf": 0.01, "Nd": 0.03, "Sr": 0.0}, "lowest_empty_state_shares": {"O": 0.39, "Si": 0.0, "Hf": 0.61, "Nd": 0.0, "Sr": 0.0}, "threshold_shift_V": -0.311, "largest_force_left_eV_per_angstrom": 0.063, "dopants": {"Nd": {"effective_coordination_number": 5.34, "oxygen_bond_angstrom": 2.394, "share_of_its_oxygens_on_Si": 0.55, "share_of_its_oxygens_on_Hf": 0.36}, "Sr": {"effective_coordination_number": 4.99, "oxygen_bond_angstrom": 2.56, "share_of_its_oxygens_on_Si": 0.64, "share_of_its_oxygens_on_Hf": 0.55}}, "Si_O_Si_bridges": 39, "oxygens_on_one_Si": 18, "O_O_bonds": 0}, "structure_from_the_learned_potentials": {"cell_angstrom": [10.5, 10.5, 29.0], "elements": "O O O Si O Si Si Si Si O O O Si O O Si O O Si O Si O O Si O Si O Si O Si O O O O O Si O O Si O Si O O O O O O Si O O O O O O O Si O Si Si Si Si O Si O O O O O Si O O O O Hf O Hf Hf O O O O O O O O O Hf Hf O O O Hf O Hf O O O O Hf O Hf O O O Hf O Hf Hf O O O O Hf Hf Hf O Hf Hf O Hf O O O Hf Hf Hf O O O Hf O Hf O O O O O O O O Hf O O O Nd O Nd Nd O O Sr Sr O O O O Nd Nd O O O O Nd", "tags": "1010011110010111110000110000100011111101010100100001000111101011010101002212212212222111212111222221221121112122122111121111221212211121211112221111111111111111111", "positions_angstrom": [[5.309, 1.183, 13.573], [8.64, 5.703, 7.357], [2.666, 7.862, 10.463], [5.654, 4.928, 6.548], [6.681, 10.021, 8.657], [6.083, 1.01, 8.959], [1.607, 3.217, 16.788], [7.357, 3.152, 10.695], [1.844, 4.932, 9.058], [6.353, 4.644, 7.994], [8.553, 8.902, 7.239], [0.447, 2.934, 12.504], [1.719, 0.686, 8.338], [9.524, 0.878, 11.638], [10.35, 6.967, 15.786], [10.318, 0.247, 10.389], [4.814, 1.024, 9.891], [0.9, 5.571, 12.657], [2.967, 1.622, 5.769], [2.766, 3.223, 5.458], [8.082, 9.222, 8.736], [2.188, 3.916, 7.827], [7.764, 7.959, 9.685], [1.38, 4.202, 12.004], [8.873, 7.211, 5.21], [7.969, 4.474, 8.204], [9.904, 9.843, 5.198], [2.728, 4.519, 6.412], [9.12, 1.539, 14.059], [0.227, 0.651, 5.739], [0.451, 7.987, 6.58], [4.494, 1.259, 5.276], [8.333, 3.086, 12.013], [9.227, 10.132, 9.398], [1.128, 4.289, 10.344], [3.496, 7.249, 9.202], [2.473, 10.002, 9.143], [5.917, 3.48, 11.285], [8.563, 2.838, 5.816], [3.07, 10.075, 11.906], [8.208, 5.837, 5.787], [7.299, 1.859, 9.722], [2.876, 1.287, 7.363], [6.601, 6.315, 11.061], [8.455, 3.114, 7.43], [5.592, 3.574, 5.682], [0.853, 4.683, 16.392], [9.53, 8.482, 6.026], [0.432, 0.506, 7.355], [6.58, 5.996, 5.739], [1.726, 0.815, 5.077], [3.251, 5.647, 9.426], [4.114, 5.325, 6.673], [0.811, 6.047, 8.366], [7.326, 1.817, 5.401], [6.28, 7.77, 10.522], [6.6, 6.228, 18.132], [2.288, 9.413, 10.676], [6.453, 9.456, 16.891], [1.43, 6.865, 7.114], [9.543, 2.181, 12.663], [1.761, 5.754, 5.963], [0.287, 6.093, 17.022], [2.886, 3.842, 12.428], [8.563, 4.352, 5.131], [8.218, 4.324, 9.793], [5.712, 1.647, 7.515], [5.041, 7.695, 9.393], [5.797, 2.002, 5.944], [0.67, 9.482, 10.961], [2.737, 7.598, 7.744], [9.898, 2.016, 5.435], [8.175, 3.074, 22.11], [9.649, 10.073, 23.494], [6.57, 8.473, 20.234], [9.651, 3.074, 23.494], [1.812, 8.323, 22.391], [6.102, 10.362, 18.234], [0.445, 4.822, 23.862], [2.925, 6.573, 22.106], [3.993, 7.197, 19.272], [5.646, 6.575, 21.913], [8.504, 1.325, 23.923], [3.253, 4.824, 23.921], [8.173, 6.577, 22.11], [6.447, 7.193, 14.756], [5.806, 3.01, 19.773], [3.132, 8.983, 16.949], [0.444, 8.324, 23.865], [9.757, 0.238, 18.984], [5.645, 10.074, 21.913], [4.957, 10.393, 19.886], [9.268, 8.203, 19.886], [0.161, 6.852, 19.86], [0.398, 3.073, 21.906], [5.693, 1.323, 23.869], [2.927, 3.074, 22.106], [8.504, 8.326, 23.923], [4.399, 3.072, 23.496], [1.498, 8.273, 20.282], [7.062, 1.325, 22.398], [3.252, 1.324, 23.92], [1.42, 6.732, 18.043], [2.276, 3.599, 18.254], [7.064, 4.824, 22.396], [8.447, 5.996, 13.237], [3.067, 5.513, 18.694], [1.164, 10.067, 19.377], [0.396, 10.072, 21.907], [6.525, 3.241, 17.912], [0.396, 6.574, 21.908], [8.505, 4.826, 23.922], [8.108, 9.75, 19.346], [7.06, 8.325, 22.4], [1.814, 4.822, 22.391], [9.349, 3.49, 19.101], [5.774, 6.058, 16.26], [0.67, 3.049, 19.542], [1.386, 4.96, 20.185], [4.396, 10.073, 23.497], [1.552, 1.357, 20.231], [4.569, 4.683, 19.727], [0.546, 2.15, 17.336], [8.514, 6.988, 14.857], [1.813, 1.324, 22.39], [9.649, 6.574, 23.494], [6.92, 1.131, 20.279], [5.694, 4.823, 23.867], [2.68, 2.983, 15.632], [4.397, 6.572, 23.497], [5.648, 3.073, 21.912], [7.968, 4.645, 18.169], [6.143, 8.88, 11.703], [2.829, 7.867, 15.306], [3.251, 8.324, 23.919], [5.289, 8.304, 16.814], [0.444, 1.324, 23.862], [3.303, 9.825, 18.958], [3.827, 5.702, 16.89], [4.353, 1.713, 19.712], [5.724, 6.573, 19.852], [2.924, 10.074, 22.107], [8.173, 10.075, 22.11], [5.692, 8.324, 23.872], [7.456, 10.354, 13.339], [4.163, 6.627, 13.229], [2.685, 5.544, 14.53], [4.264, 8.795, 13.723], [8.762, 8.915, 14.365], [5.275, 4.463, 15.069], [9.871, 0.1, 16.262], [9.39, 6.267, 11.154], [9.66, 5.943, 18.206], [7.978, 9.056, 17.398], [1.237, 9.569, 17.442], [7.081, 4.814, 20.217], [4.081, 1.868, 11.797], [4.908, 1.975, 15.72], [3.689, 10.464, 15.873], [7.832, 5.374, 16.194], [6.562, 10.427, 15.606], [0.86, 1.3, 9.654], [6.094, 5.276, 12.967]]}, "structure_after_r2SCAN": {"cell_angstrom": [10.5, 10.5, 29.0], "elements": "O O O Si O Si Si Si Si O O O Si O O Si O O Si O Si O O Si O Si O Si O Si O O O O O Si O O Si O Si O O O O O O Si O O O O O O O Si O Si Si Si Si O Si O O O O O Si O O O O Hf O Hf Hf O O O O O O O O O Hf Hf O O O Hf O Hf O O O O Hf O Hf O O O Hf O Hf Hf O O O O Hf Hf Hf O Hf Hf O Hf O O O Hf Hf Hf O O O Hf O Hf O O O O O O O O Hf O O O Nd O Nd Nd O O Sr Sr O O O O Nd Nd O O O O Nd", "tags": "1010011110010111110000110000100011111101010100100001000111101011010101002212212212222111212111222221221121112122122111121111221212211121211112221111111111111111111", "positions_angstrom": [[5.334, 1.41, 13.409], [8.64, 5.703, 7.357], [2.612, 7.863, 10.462], [5.654, 4.928, 6.548], [6.681, 10.021, 8.657], [6.051, 0.989, 8.946], [1.334, 3.107, 16.498], [7.259, 3.153, 10.637], [1.811, 4.919, 9.052], [6.353, 4.644, 7.994], [8.553, 8.902, 7.239], [0.27, 2.886, 12.445], [1.719, 0.686, 8.338], [9.386, 0.87, 11.561], [10.026, 6.893, 15.568], [10.303, 0.26, 10.386], [4.764, 0.967, 9.841], [0.799, 5.484, 12.583], [2.967, 1.622, 5.769], [2.766, 3.223, 5.458], [8.082, 9.222, 8.736], [2.188, 3.916, 7.827], [7.733, 7.966, 9.678], [1.234, 4.106, 11.917], [8.873, 7.211, 5.21], [7.969, 4.474, 8.204], [9.904, 9.843, 5.198], [2.728, 4.519, 6.412], [8.918, 1.474, 13.984], [0.227, 0.651, 5.739], [0.451, 7.987, 6.58], [4.494, 1.259, 5.276], [8.143, 3.047, 12.007], [9.276, 10.071, 9.378], [1.029, 4.226, 10.268], [3.456, 7.239, 9.213], [2.45, 9.995, 9.14], [5.785, 3.496, 11.13], [8.563, 2.838, 5.816], [3.125, 10.075, 11.876], [8.208, 5.837, 5.787], [7.261, 1.835, 9.708], [2.876, 1.287, 7.363], [6.558, 6.288, 10.985], [8.455, 3.114, 7.43], [5.592, 3.574, 5.682], [0.606, 4.57, 16.042], [9.53, 8.482, 6.026], [0.432, 0.506, 7.355], [6.58, 5.996, 5.739], [1.726, 0.815, 5.077], [3.202, 5.64, 9.463], [4.114, 5.325, 6.673], [0.811, 6.047, 8.366], [7.326, 1.817, 5.401], [6.239, 7.746, 10.48], [6.288, 6.114, 17.864], [2.283, 9.425, 10.678], [6.104, 9.302, 16.572], [1.43, 6.865, 7.114], [9.369, 2.145, 12.615], [1.761, 5.754, 5.963], [-0.016, 5.932, 16.723], [2.732, 3.702, 12.326], [8.563, 4.352, 5.131], [8.192, 4.302, 9.792], [5.712, 1.647, 7.515], [4.996, 7.702, 9.369], [5.797, 2.002, 5.944], [0.685, 9.556, 11.028], [2.737, 7.598, 7.744], [9.898, 2.016, 5.435], [7.745, 2.942, 21.794], [9.218, 9.94, 23.178], [6.163, 8.369, 19.916], [9.22, 2.941, 23.179], [1.381, 8.19, 22.075], [5.783, 10.26, 17.878], [0.014, 4.689, 23.546], [2.494, 6.44, 21.791], [3.633, 7.086, 19.013], [5.215, 6.442, 21.597], [8.073, 1.192, 23.607], [2.822, 4.691, 23.605], [7.743, 6.444, 21.795], [6.142, 7.125, 14.542], [5.393, 2.873, 19.461], [2.814, 8.894, 16.593], [0.014, 8.191, 23.549], [9.419, 0.01, 18.617], [5.214, 9.941, 21.598], [4.631, 10.242, 19.549], [8.819, 7.98, 19.552], [-0.226, 6.694, 19.544], [-0.032, 2.94, 21.591], [5.262, 1.19, 23.554], [2.496, 2.941, 21.79], [8.074, 8.193, 23.607], [3.968, 2.94, 23.181], [1.072, 8.148, 19.955], [6.632, 1.192, 22.082], [2.821, 1.192, 23.604], [1.07, 6.606, 17.763], [1.944, 3.496, 17.98], [6.633, 4.692, 22.081], [8.247, 5.903, 13.14], [2.703, 5.408, 18.434], [0.87, 9.932, 19.018], [-0.035, 9.94, 21.592], [6.097, 3.097, 17.567], [-0.034, 6.441, 21.592], [8.075, 4.693, 23.606], [7.764, 9.572, 19.007], [6.63, 8.192, 22.084], [1.383, 4.689, 22.075], [8.939, 3.259, 18.78], [5.447, 5.955, 16.023], [0.288, 2.91, 19.203], [0.985, 4.827, 19.888], [3.965, 9.94, 23.182], [1.144, 1.226, 19.908], [4.202, 4.564, 19.458], [0.252, 2.045, 17.033], [8.211, 6.991, 14.686], [1.382, 1.191, 22.075], [9.219, 6.441, 23.178], [6.516, 1.004, 19.966], [5.263, 4.69, 23.551], [2.467, 2.856, 15.404], [3.966, 6.439, 23.181], [5.218, 2.94, 21.597], [7.603, 4.471, 17.87], [6.083, 8.86, 11.664], [2.62, 7.698, 15.008], [2.821, 8.191, 23.603], [4.933, 8.161, 16.565], [0.014, 1.192, 23.546], [2.964, 9.684, 18.631], [3.506, 5.573, 16.659], [3.975, 1.552, 19.39], [5.357, 6.447, 19.55], [2.493, 9.941, 21.791], [7.742, 9.942, 21.794], [5.262, 8.191, 23.556], [7.244, 10.409, 13.133], [4.05, 6.464, 12.964], [2.582, 5.387, 14.31], [4.202, 8.589, 13.57], [8.513, 8.864, 14.095], [4.923, 4.379, 14.817], [9.572, -0.019, 15.972], [9.303, 6.312, 11.155], [9.351, 5.693, 17.89], [7.614, 8.849, 17.054], [0.928, 9.457, 17.083], [6.716, 4.651, 19.9], [4.019, 1.863, 11.7], [4.664, 1.932, 15.51], [3.442, 10.363, 15.557], [7.466, 5.233, 15.927], [6.187, 10.189, 15.23], [0.848, 1.312, 9.648], [5.962, 5.177, 12.825]]}, "notes_on_the_results": {"known_limit": "Where our DFT code holds a lanthanide's 4f shell in the core, it uses pslibrary's PAW files with an added f projector. That projector was set by agreement with VASP, so a repeat in VASP isn't wholly independent. "}, "run_times": ["melt and quench of 2 cells with the learned potential PET-MAD, 64 runs (163 atoms): 2,033 to 6,012 s each on 4 vCPUs (AMD EPYC, Intel Xeon).", "r²SCAN relaxation in our DFT code, 127 runs (163 atoms): 137 to 803 s each on 16 vCPUs (AMD EPYC, Intel Xeon).", "HSE06 single point in our DFT code, 4 runs (163 atoms): 498 to 912 s each on 16 vCPUs (AMD EPYC, Intel Xeon)."]}